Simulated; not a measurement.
{"formula": "CaAu6Sn2", "space_group": "P4/mmm", "property": "band gap", "method": {"name": "HSE06, without phonons or spin–orbit coupling", "program": "dft", "known_error": "In our tests HSE06 closed several narrow gaps, of up to 0.3 eV, and an optical one of 0.75 eV. A zero can also be false where the real crystal has a lower symmetry."}, "values": {"band_gap_eV": 0.0, "band_gap_with_spin_orbit_eV": null}, "structure": {"cell": {"a": 4.734, "c": 8.676}, "sites": [["Ca", "1a", 0, 0, 0], ["Au", "1b", 0, 0, 0.5], ["Au", "1d", 0.5, 0.5, 0.5], ["Au", "4i", 0, 0.5, 0.3095], ["Sn", "2h", 0.5, 0.5, 0.1598]], "relaxed_in": "r²SCAN", "starting_structure": "a guess, made by putting other elements into a known structure and scaling its cell"}, "ground_state": {"method": "r²SCAN", "program": "dft", "energy_above_hull_meV_per_atom": 122, "band_gap_eV": 0.0, "band_gap_with_spin_orbit_eV": 0.0, "magnetic_order": "none"}, "notes_on_the_results": {"notes": ["HSE06 with spin–orbit coupling wasn't run, since so plain a metal would have no gap with it either."]}, "run_times": {"this_property": ["HSE06 single point with band energies (9 atoms, 72 k-points, bands at 8 k-points): 26 s on 16 vCPUs (AMD EPYC)."]}}